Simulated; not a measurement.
{"formula": "BaSr2MgSi2O8", "space_group": "P-3m1", "property": "electric field gradients and quadrupole couplings", "method": {"name": "r²SCAN", "program": "dft", "known_error": "In our tests on 74 crystals, 83 quadrupole couplings of various elements lay typically 10% from the measured ones, and within 25% four times in five, though small ones can be far off."}, "notes": ["The gradients are for atoms at rest. Vzz is the tensor's principal value of largest size. A coupling is the size of eQVzz/h, for the isotope's tabulated quadrupole moment Q (Stone, IAEA, INDC(NDS)-0833, 2021). A site's number counts its element's sites in the structure's order.", "The remaining notes are on the crystal's structure and ground state.", "The gap in r²SCAN is typically 20 to 30% too narrow, by our tests."], "values": {"sites": {"Ba": {"Vzz_1e21_V_per_m2": -13.3, "asymmetry": 0.0, "isotope": "137Ba", "quadrupole_coupling_size_MHz": 76.0, "highest_NQR_line_MHz": 38.0}, "Sr": {"Vzz_1e21_V_per_m2": -3.74, "asymmetry": 0.0, "isotope": "87Sr", "quadrupole_coupling_size_MHz": 27.6, "highest_NQR_line_MHz": 4.6}, "Mg": {"Vzz_1e21_V_per_m2": -0.185, "asymmetry": 0.0, "Vzz_axis": "along c", "isotope": "25Mg", "quadrupole_coupling_size_MHz": 0.892, "highest_NQR_line_MHz": 0.267}, "Si": {"Vzz_1e21_V_per_m2": -2.68, "asymmetry": 0.0}, "O1": {"Vzz_1e21_V_per_m2": 3.75, "asymmetry": 0.0, "isotope": "17O", "quadrupole_coupling_size_MHz": 2.32, "highest_NQR_line_MHz": 0.696}, "O2": {"Vzz_1e21_V_per_m2": 4.16, "asymmetry": 0.18, "isotope": "17O", "quadrupole_coupling_size_MHz": 2.58, "highest_NQR_line_MHz": 0.768}}}, "structure": {"cell": {"a": 5.495, "c": 7.02}, "sites": [["Ba", "1a", 0, 0, 0], ["Sr", "2d", "1/3", "2/3", 0.338], ["Mg", "1b", 0, 0, 0.5], ["Si", "2d", "1/3", "2/3", 0.7706], ["O", "2d", "1/3", "2/3", 0.9987], ["O", "6i", 0.175, 0.825, 0.6773]], "relaxed_in": "r²SCAN", "starting_structure": "a calculated one from the Materials Project"}, "ground_state": {"method": "r²SCAN", "program": "dft", "energy_above_hull_meV_per_atom": 0, "magnetic_order": "none"}, "run_times": {"this_property": ["r²SCAN single point with electric field gradients (14 atoms, 288 k-points): 12 s on 4 vCPUs (Intel Xeon)."]}}